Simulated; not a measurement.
{"formula": "Ag", "space_group": "Fm-3m", "property": "orbital make-up of the electronic states", "method": {"name": "r²SCAN, with Löwdin's projections of the states", "program": "our DFT code", "known_error": "In our tests on 61 crystals, our DFT code and VASP agreed within 0.05 eV on a centre and 1 point on a share nine times in ten, but another choice of orbitals often changes a share by 10 to 60% of itself, and typically moves a centre by 0.1 eV, or by 0.3 for an early metal's d and 0.7 for a metal's p."}, "notes": ["Our DFT code projects the states on free atoms' orbitals, made orthogonal by Löwdin's method, and our own script averages over energy, so counts and shares are approximate.", "A shell's centre is the mean energy of the middle 80% of its filled states, over all its element's atoms, and its marks are the means around their 10% and 90% points. Its count includes its share of the bonds, so a formally empty shell has one too.", "Energies are from the Fermi level, and states are counted down to −12 eV. A shell may have gaps between its marks, so its centre is a mean and needn't be a level. Weight in a distant band can pull a mark far out, and the centre too.", "Densities of states are of both spins, and are converged to about 5%, except beside narrow peaks and in dips. Those at the Fermi level are averaged over about 0.1 eV, so beside a steep edge they take in its tail."], "caution": "Some of these results are doubtful; see the notes after them.", "values": {"filled_shells": {"Ag 4d": {"electrons_per_atom": 9.9, "centre_eV": -4.76, "lower_mark_eV": -6.2, "upper_mark_eV": -3.4}}, "states_at_the_fermi_level_per_eV_per_atom": 0.26, "mean_states_per_eV_per_atom_in_ranges_from_the_fermi_level": {"−1.5 to 0 eV": 0.23, "−0.3 to 0 eV": 0.26, "0 to 0.3 eV": 0.26, "0 to 1.5 eV": 0.25}, "shares_at_the_fermi_level_percent": {"Ag 4d": 14, "the rest": 86}, "states_at_the_fermi_level_per_eV_per_atom_of_its_element": {"Ag 4d": 0.037}}, "structure": {"cell": {"a": 4.105}, "sites": [["Ag", "4a", 0, 0, 0]], "relaxed_in": "r²SCAN", "starting_structure": "a calculated one from the Open Quantum Materials Database"}, "ground_state": {"method": "r²SCAN", "program": "our DFT code", "energy_above_hull_meV_per_atom": 0, "magnetic_order": "none"}, "notes_on_the_results": {"notes": ["Within 1.5 eV of the Fermi level the density of states, per eV and atom and averaged over about 0.1 eV, is highest (0.26) at −0.10 eV. Within 1.5 eV of the Fermi level it is lowest (0.21) at the lower end of that range.", "The rest of the states lies in shells that aren't named, such as most elements' outer s, or in no orbital, as between the atoms. At the Fermi level it is so large that the named shells are a poor description. Most metals' empty p shells aren't projected on, so their neighbours' counts and shares take in part of that weight.", "The remaining notes are on the crystal's structure and ground state.", "The crystal's relaxation began in space group R-3m with 1 atom in the primitive cell, and ended within 0.03 Å of the higher symmetry of space group Fm-3m."]}, "run_times": {"this_property": ["Our DFT code, r²SCAN single point with density of states (1 atom, 15×15×15 k-mesh, 28×28×28 k-mesh for the density of states): 5 s on 4 vCPUs (AMD EPYC)."]}}